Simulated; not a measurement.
{"formula": "Ag2SbBS4", "space_group": "Pmn2_1", "property": "Bader charges", "method": {"name": "r²SCAN, with Bader's analysis of the density", "program": "our DFT code", "known_error": "In our tests on over 100 crystals, our DFT code's and VASP's mean charges of an element differed by 0.01 e in the median, and by about 0.3 e at most, in perchlorates, where our DFT code's match a calculation with all the electrons."}, "notes": ["Sites are numbered by element in the order of the structure's list, and are given only where an element's atoms differ by 0.05 e or more.", "A Bader charge is not an oxidation state: in a salt it's usually smaller, and in an alloy it also counts how the atoms share the space.", "Our own script averages the atoms' charges, and gives any maximum of the density on a bond between two like atoms of a non-metal or metalloid to those atoms.", "The values leave out spin–orbit coupling.", "The remaining notes are on the crystal's structure and ground state.", "r²SCAN puts Cu's and Ag's filled d levels too high, so such a compound's gap is typically 0.6 to 1.1 eV too narrow, and can close."], "structure": {"cell": {"a": 8.461, "b": 6.434, "c": 6.02}, "sites": [["Ag", "4b", 0.2524, 0.1869, 0], ["Sb", "2a", 0, 0.2893, 0.4675], ["B", "2a", 0, 0.6552, 0.9903], ["S", "2a", 0, 0.371, 0.8803], ["S", "2a", 0, 0.6499, 0.3214], ["S", "4b", 0.1871, 0.8003, 0.9076]], "relaxed_in": "r²SCAN", "starting_structure": "a calculated one from the Alexandria database"}, "values": {"mean_charges_e": {"Ag": 0.43, "Sb": 1.22, "B": 1.61, "S": -0.92}, "charges_of_unlike_sites_e": {"S1": -0.91, "S2": -0.85, "S3": -0.97}, "mean_basin_volumes_Å3": {"Ag": 20.6, "Sb": 23.7, "B": 3.9, "S": 23.8}}, "ground_state": {"method": "r²SCAN", "program": "our DFT code", "energy_above_hull_meV_per_atom": 58, "magnetic_order": "none"}, "run_times": {"this_property": ["Our DFT code, r²SCAN single point with Bader charges (16 atoms, 120 k-points): 49 s on 4 vCPUs (AMD EPYC)."]}}